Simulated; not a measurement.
{"formula": "RbHSeO4", "space_group": "P1", "property": "elastic stiffness", "method": {"name": "r²SCAN, from the stresses under strains of about 1% with the atoms relaxed, at 0 K", "program": "dft", "known_error": "In our tests of r²SCAN on semiconductors and insulators without moments, the bulk modulus was typically 6% from the measured one (167 crystals), and the shear modulus 4%, mostly too high (57)."}, "notes": ["The constants are the independent ones, in Voigt's notation, with x along a and y in the plane of a and b.", "The first three moduli are a polycrystal's, as Hill's means of Reuss's and Voigt's bounds, and they give the sound speeds and the Debye temperature. The hydrostatic bulk modulus is a single crystal's, in the limit of zero pressure. The minimum conductivity is Cahill's estimate of what vibrations alone would carry in the same solid fully disordered, at high temperature, and isn't the crystal's.", "An elastically stable crystal can still have unstable vibrations.", "The remaining notes are on the crystal's structure and ground state.", "The gap in r²SCAN is typically 20 to 30% too narrow, by our tests."], "structure": {"cell": {"a": 4.617, "b": 7.559, "c": 10.604, "alpha": 69.17, "beta": 78, "gamma": 89.4}, "sites": [["Rb", "1a", 0, 0, 0], ["Rb", "1a", 0.1477, 0.3322, 0.3402], ["Rb", "1a", 0.5763, 0.761, 0.6707], ["H", "1a", 0.1231, 0.3748, 0.6787], ["H", "1a", 0.4371, 0.3845, 0.9862], ["H", "1a", 0.7098, 0.7003, 0.356], ["Se", "1a", 0.2726, 0.8432, 0.3348], ["Se", "1a", 0.5848, 0.2514, 0.6674], ["Se", "1a", 0.8719, 0.507, 0.0056], ["O", "1a", 0.038, 0.6936, 0.8786], ["O", "1a", 0.0446, 0.7368, 0.2797], ["O", "1a", 0.1022, 0.3446, 0.0611], ["O", "1a", 0.1042, 0.9061, 0.461], ["O", "1a", 0.288, 0.3599, 0.7325], ["O", "1a", 0.4807, 0.0121, 0.2083], ["O", "1a", 0.4957, 0.6669, 0.4095], ["O", "1a", 0.5061, 0.1931, 0.5445], ["O", "1a", 0.6279, 0.069, 0.7991], ["O", "1a", 0.6509, 0.4052, 0.9317], ["O", "1a", 0.6622, 0.5526, 0.1316], ["O", "1a", 0.8641, 0.4133, 0.6079]], "relaxed_in": "r²SCAN", "starting_structure": "a measured one from the Crystallography Open Database"}, "values": {"bulk_modulus_GPa": 19.9, "shear_modulus_GPa": 10.3, "young_modulus_GPa": 26.3, "poisson_ratio": 0.28, "elastically_stable": true, "elastic_constants_GPa": {"C11": 44.3, "C12": 7.5, "C13": 15.6, "C22": 34.7, "C23": 9.2, "C33": 37.4, "C44": 5.7, "C55": 17.5, "C66": 6.5, "C14": -0.1, "C15": -2.1, "C16": -0.6, "C24": -0.1, "C25": 2.6, "C26": 0.1, "C34": 0.3, "C35": -2.9, "C36": -0.1, "C45": -0.2, "C46": 1.4, "C56": 0.0}, "density_g_per_cm3": 3.39, "hydrostatic_bulk_modulus_GPa": 19.6, "bulk_modulus_bounds_GPa": [19.6, 20.1], "shear_modulus_bounds_GPa": [9.0, 11.5], "universal_anisotropy_index": 1.4, "bulk_over_shear_modulus": 1.93, "young_moduli_along_x_y_z_GPa": [37.2, 31.4, 30.2], "linear_compressibilities_along_x_y_z_per_TPa": [13.4, 21.6, 15.9], "longitudinal_sound_speed_km_per_s": 3.15, "transverse_sound_speed_km_per_s": 1.74, "mean_sound_speed_km_per_s": 1.94, "debye_temperature_K": 229, "minimum_lattice_thermal_conductivity_W_per_m_K": 0.58}, "measured": ["Measured: density 3.38 g/cm³ (III, triclinic, 298 K, X-ray)."], "ground_state": {"method": "r²SCAN", "program": "dft", "energy_above_hull_meV_per_atom": 0, "magnetic_order": "none"}, "run_times": {"this_property": ["r²SCAN relaxation in a fixed cell for the elastic constants, 13 runs (21 atoms, 72 k-points): from 40 s (4 steps) to 78 s (7 steps) on 16 vCPUs (AMD EPYC), summing to 13 min."]}}